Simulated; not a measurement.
{"formula": "LaV2Al20", "space_group": "Fd-3m", "property": "Bader charges", "method": {"name": "r²SCAN, with Bader's analysis of the density", "program": "our DFT code", "known_error": "In our tests on over 100 crystals, our DFT code's and VASP's mean charges of an element differed by 0.01 e in the median, and by about 0.3 e at most, in perchlorates, where our DFT code's match a calculation with all the electrons."}, "notes": ["Sites are numbered by element in the order of the structure's list, and are given only where an element's atoms differ by 0.05 e or more.", "A Bader charge is not an oxidation state: in a salt it's usually smaller, and in an alloy it also counts how the atoms share the space.", "Our own script averages the atoms' charges, and gives any maximum of the density on a bond between two like atoms of a non-metal or metalloid to those atoms.", "Electrons between the atoms, as in an electride, count as an atom's unless the density has a maximum there."], "structure": {"origin_choice": 2, "cell": {"a": 14.488}, "sites": [["La", "8a", 0.125, 0.125, 0.125], ["V", "16d", 0.5, 0.5, 0.5], ["Al", "16c", 0, 0, 0], ["Al", "48f", 0.4874, 0.125, 0.125], ["Al", "96g", 0.0584, 0.0584, 0.3268]], "relaxed_in": "r²SCAN", "starting_structure": "a measured one from the Crystallography Open Database"}, "values": {"mean_charges_e": {"La": 1.07, "V": -0.3, "Al": -0.02}, "charges_of_unlike_sites_e": {"Al1": 0.03, "Al2": -0.11, "Al3": 0.01}, "mean_basin_volumes_Å3": {"La": 21.2, "V": 14.7, "Al": 16.5}}, "ground_state": {"method": "r²SCAN", "program": "our DFT code", "energy_above_hull_meV_per_atom": 0, "magnetic_order": "none"}, "run_times": {"this_property": ["Our DFT code, r²SCAN single point with Bader charges (46 atoms, 5×5×5 k-mesh): 73 s on 16 vCPUs (AMD EPYC)."]}}